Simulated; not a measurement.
{"material": "amorphous SiO₂/largely crystalline HfO₂ with an oxide layer of 50% B and 50% Ce", "family": "dipole layers between amorphous silica and largely crystalline hafnia", "design": {"dopant": "B", "codopant": "Ce", "share": 50}, "added_cations_1e14_per_cm2": {"B": 3.63, "Ce": 3.63}, "method": "Learned potentials made this structure. NEP89 quenched the two films, and PET-MAD relaxed them, and then, with every mass set to 25 u, melted the middle of the stack at 5000 K, held it at 3200 K for 4.5 ps, cooled it to 1400 K in 9 ps and then to 100 K, and relaxed it. r²SCAN at 500 eV (PAW, Γ point, dipole correction) then relaxed it for up to 12 steps, towards 0.12 eV/Å. Atoms tagged 0 stayed where the potentials put them, and those tagged 2 moved as one body. The undoped stacks' and crystalline oxides' values were calculated beforehand in the DFT code, with the same PAW files. A threshold shift is the vacuum step of a blank, which is the same stack with a layer of HfO₂, less this stack's.", "check_against_measurements": "This method missed its check: for six elements, differences between mean shifts were 0.32 V off, where 0.25 was allowed and predicting no change gives 0.44. That supports a large change's direction, and not its size. The other quantities are unchecked. No measured shift was compared for B. No measured shift was compared for Ce.", "limits": "There is no silicon channel, gate metal or fixed charge, and the layer was put at the interface by hand. The potentials have no explicit long-range electrostatics. PET-MAD's energies favour large dipoles more than r²SCAN's do, so it probably exaggerates differences between layers. The slab's free faces can set its gap. The melt's height is fixed by an assumed volume for each oxide, which the added thickness mostly repeats.", "note": "This is one small glass. Its step scatters from glass to glass by 0.6 to 1.2 V, depending on the layer, so only the mean of many is a prediction. A state's shares are as the DFT code divides it among the atoms, and another division would give other shares.", "zero_of_the_shifts": "The blank only adds HfO₂ to HfO₂, which should shift nothing, yet its vacuum step lies 0.26 ± 0.05 V from that of the stack with no layer, for an unknown cause. So the zero of these shifts is unsure by about that much, and those from the blank were mostly more negative than the measured ones.", "threshold_shift_of_all_cells_V": {"mean": -0.518, "standard_error": 0.064, "cells": 124, "mean_from_the_stack_with_no_layer": -0.257}, "r2SCAN": {"vacuum_step_hafnia_less_silica_eV": -0.398, "slab_gap_eV": 1.094, "highest_filled_state_shares": {"O": 0.96, "Si": 0.0, "Hf": 0.04, "B": 0.0, "Ce": 0.0}, "lowest_empty_state_shares": {"O": 0.04, "Si": 0.0, "Hf": 0.0, "B": 0.0, "Ce": 0.96}, "threshold_shift_V": -0.578, "largest_force_left_eV_per_angstrom": 0.083, "dopants": {"B": {"effective_coordination_number": 3.19, "oxygen_bond_angstrom": 1.4, "share_of_its_oxygens_on_Si": 0.08, "share_of_its_oxygens_on_Hf": 0.85}, "Ce": {"effective_coordination_number": 4.56, "oxygen_bond_angstrom": 2.214, "share_of_its_oxygens_on_Si": 0.12, "share_of_its_oxygens_on_Hf": 0.76}}, "Si_O_Si_bridges": 46, "oxygens_on_one_Si": 4, "O_O_bonds": 0}, "structure_from_the_learned_potentials": {"cell_angstrom": [10.5, 10.5, 29.0], "elements": "O O O O O O Si O Si Si Si O O O O O Si Si Si O O O O O O Si Si Si O O O Si O O O O Si O O O O Si O O O O Si Si O O Si Si O O Si O O O O O Si Si Si Si O O O Si O O O Si O O Hf O O Hf O Hf O O O Hf O Hf O O O O Hf O Hf Hf Hf Hf O O O O O O Hf O O O Hf O Hf O O O O Hf O O Hf Hf O O O Hf O O Hf O Hf O O O Hf Hf O O O Hf Hf O O O O Hf O O O B O O O Ce O O Ce B O O B O O O B O Ce Ce O O", "tags": "1011100110110100010100100110001000010111100100001000111100111110010101012111221222212211122121112112112221111211222212122112211221112212211122211111111111111111111111", "positions_angstrom": [[7.755, 2.629, 9.651], [5.072, 6.774, 6.385], [5.687, 5.898, 9.769], [7.793, 4.391, 11.508], [1.37, 8.157, 11.75], [7.881, 7.636, 6.048], [1.552, 8.604, 6.39], [5.767, 8.457, 10.578], [4.132, 5.464, 9.721], [4.148, 9.952, 6.223], [8.332, 0.111, 11.549], [3.384, 6.606, 10.644], [2.979, 3.093, 6.292], [3.613, 2.046, 12.452], [3.766, 5.393, 8.115], [9.77, 1.144, 8.48], [4.413, 2.364, 6.524], [5.77, 8.99, 12.109], [8.202, 1.289, 8.883], [3.886, 4.055, 10.497], [1.189, 4.68, 7.874], [5.832, 3.13, 6.216], [1.894, 0.15, 11.982], [2.469, 7.542, 7.255], [9.342, 5.638, 5.327], [1.828, 6.755, 11.076], [3.447, 0.557, 11.793], [9.357, 4.074, 5.773], [6.7, 7.83, 8.24], [0.802, 9.751, 7.254], [1.085, 6.689, 9.66], [0.252, 5.694, 8.735], [4.373, 0.968, 5.676], [9.897, 6.681, 7.735], [2.63, 5.498, 5.792], [7.936, 6.893, 10.418], [3.447, 0.871, 8.677], [8.219, 1.682, 11.992], [0.7, 9.802, 9.786], [5.847, 2.73, 11.546], [9.484, 6.062, 12.309], [7.42, 2.819, 6.496], [1.883, 1.278, 8.494], [3.662, 3.128, 18.302], [0.444, 3.66, 5.686], [4.423, 2.023, 8.112], [1.805, 4.212, 6.417], [0.62, 0.262, 8.493], [7.227, 9.73, 12.338], [3.784, 10.035, 7.815], [9.432, 7.019, 6.194], [6.34, 7.835, 6.662], [4.505, 9.974, 12.402], [9.721, 4.992, 9.797], [6.51, 7.291, 9.742], [1.485, 5.528, 12.083], [8.34, 2.939, 5.087], [7.462, 1.465, 7.429], [0.563, 3.126, 18.506], [3.788, 0.628, 10.22], [4.415, 3.406, 11.916], [8.719, 5.576, 10.938], [0.177, 5.111, 12.966], [3.541, 6.37, 6.84], [8.438, 3.956, 7.172], [7.954, 0.062, 9.941], [2.795, 9.296, 5.518], [7.396, 2.869, 11.207], [5.598, 9.187, 6.098], [9.787, 9.965, 11.914], [0.24, 7.899, 5.651], [0.799, 9.635, 11.379], [7.859, 3.08, 21.894], [8.405, 6.823, 16.407], [2.652, 6.667, 19.79], [4.664, 0.388, 15.749], [7.859, 10.081, 21.895], [4.021, 1.327, 22.392], [6.82, 8.073, 17.706], [1.355, 6.576, 23.487], [7.903, 1.329, 23.852], [10.387, 6.578, 22.093], [10.386, 3.077, 22.095], [4.7, 4.965, 17.967], [2.65, 4.826, 23.863], [1.356, 3.076, 23.487], [1.369, 8.372, 19.526], [10.352, 3.515, 12.851], [8.86, 4.341, 20.22], [7.902, 4.828, 23.85], [6.61, 3.075, 23.481], [3.81, 8.314, 20.308], [9.273, 4.827, 22.379], [10.011, 5.179, 18.764], [10.19, 1.07, 18.837], [5.527, 1.966, 18.804], [0.209, 1.326, 23.907], [8.949, 4.123, 17.252], [4.891, 8.25, 15.743], [5.463, 1.325, 23.913], [5.895, 3.234, 17.2], [4.279, 4.888, 15.988], [1.356, 10.075, 23.487], [0.209, 4.827, 23.909], [2.609, 6.58, 21.905], [6.232, 2.898, 14.732], [0.766, 7.106, 15.782], [10.261, 1.079, 16.833], [6.181, 9.645, 16.636], [10.385, 10.076, 22.096], [8.932, 1.855, 20.188], [1.482, 1.119, 19.711], [5.134, 10.076, 22.1], [6.61, 6.575, 23.48], [2.65, 1.329, 23.864], [5.462, 8.325, 23.912], [3.126, 9.323, 16.002], [9.273, 1.326, 22.38], [9.914, 9.606, 19.038], [2.608, 3.081, 21.904], [7.86, 6.58, 21.894], [7.312, 4.178, 15.94], [1.27, 5.082, 19.854], [2.65, 8.328, 23.861], [4.022, 8.326, 22.39], [2.562, 7.402, 15.034], [0.176, 10.347, 15.263], [5.463, 4.826, 23.912], [7.902, 8.328, 23.849], [0.731, 5.606, 17.119], [2.874, 10.031, 19.722], [2.256, 3.212, 19.738], [0.208, 8.325, 23.909], [5.134, 3.076, 22.1], [2.2, 2.933, 15.596], [6.61, 10.075, 23.482], [9.273, 8.326, 22.379], [10.099, 8.412, 14.587], [6.837, 3.003, 19.741], [4.069, 1.238, 20.181], [5.134, 6.575, 22.098], [4.021, 4.826, 22.391], [2.608, 10.082, 21.905], [3.846, 4.884, 20.141], [4.336, 4.412, 13.159], [8.078, 3.09, 20.392], [9.874, 7.179, 19.045], [6.736, 5.752, 14.722], [7.624, 9.468, 15.297], [4.333, 2.525, 15.219], [6.622, 5.691, 17.524], [5.848, 7.752, 13.13], [8.007, 7.645, 14.372], [0.015, 8.386, 19.149], [2.041, 0.026, 14.829], [1.1, 8.925, 16.631], [9.688, 2.715, 13.814], [6.488, 0.482, 18.068], [3.51, 6.512, 18.037], [10.129, 1.465, 14.103], [7.295, 6.902, 17.266], [0.325, 5.514, 14.504], [4.549, 6.347, 14.476], [0.353, 3.439, 16.195], [3.477, 9.878, 17.886], [8.894, 3.388, 14.731]]}, "structure_after_r2SCAN": {"cell_angstrom": [10.5, 10.5, 29.0], "elements": "O O O O O O Si O Si Si Si O O O O O Si Si Si O O O O O O Si Si Si O O O Si O O O O Si O O O O Si O O O O Si Si O O Si Si O O Si O O O O O Si Si Si Si O O O Si O O O Si O O Hf O O Hf O Hf O O O Hf O Hf O O O O Hf O Hf Hf Hf Hf O O O O O O Hf O O O Hf O Hf O O O O Hf O O Hf Hf O O O Hf O O Hf O Hf O O O Hf Hf O O O Hf Hf O O O O Hf O O O B O O O Ce O O Ce B O O B O O O B O Ce Ce O O", "tags": "1011100110110100010100100110001000010111100100001000111100111110010101012111221222212211122121112112112221111211222212122112211221112212211122211111111111111111111111", "positions_angstrom": [[7.779, 2.637, 9.654], [5.072, 6.774, 6.385], [5.748, 5.9, 9.75], [7.885, 4.4, 11.549], [1.434, 8.191, 11.715], [7.881, 7.636, 6.048], [1.552, 8.604, 6.39], [5.836, 8.482, 10.573], [4.188, 5.49, 9.708], [4.148, 9.952, 6.223], [8.382, 0.134, 11.547], [3.45, 6.7, 10.534], [2.979, 3.093, 6.292], [3.664, 2.087, 12.406], [3.766, 5.393, 8.115], [9.77, 1.144, 8.48], [4.413, 2.364, 6.524], [5.832, 9.014, 12.107], [8.202, 1.289, 8.883], [3.951, 4.112, 10.533], [1.189, 4.68, 7.874], [5.832, 3.13, 6.216], [1.93, 0.185, 11.979], [2.469, 7.542, 7.255], [9.342, 5.638, 5.327], [1.908, 6.814, 11.013], [3.49, 0.589, 11.794], [9.357, 4.074, 5.773], [6.7, 7.83, 8.24], [0.802, 9.751, 7.254], [1.092, 6.698, 9.642], [0.252, 5.694, 8.735], [4.373, 0.968, 5.676], [9.897, 6.681, 7.735], [2.63, 5.498, 5.792], [7.988, 6.899, 10.438], [3.447, 0.871, 8.677], [8.315, 1.703, 11.986], [0.717, 9.81, 9.783], [5.919, 2.741, 11.56], [9.63, 6.089, 12.272], [7.42, 2.819, 6.496], [1.883, 1.278, 8.494], [4.348, 3.188, 18.324], [0.444, 3.66, 5.686], [4.423, 2.023, 8.112], [1.805, 4.212, 6.417], [0.62, 0.262, 8.493], [7.278, 9.77, 12.352], [3.784, 10.035, 7.815], [9.432, 7.019, 6.194], [6.34, 7.835, 6.662], [4.566, 10.004, 12.386], [9.739, 4.974, 9.786], [6.563, 7.297, 9.752], [1.654, 5.588, 12.038], [8.34, 2.939, 5.087], [7.462, 1.465, 7.429], [1.261, 3.243, 18.492], [3.806, 0.618, 10.21], [4.496, 3.44, 11.94], [8.79, 5.586, 10.955], [0.364, 5.206, 12.949], [3.541, 6.37, 6.84], [8.438, 3.956, 7.172], [7.973, 0.067, 9.947], [2.795, 9.296, 5.518], [7.467, 2.886, 11.224], [5.598, 9.187, 6.098], [9.822, 9.955, 11.911], [0.24, 7.899, 5.651], [0.843, 9.664, 11.373], [8.696, 3.16, 21.898], [9.041, 7.028, 16.407], [3.393, 6.788, 19.818], [5.045, 0.435, 15.692], [8.696, 10.161, 21.899], [4.858, 1.406, 22.396], [7.343, 8.174, 17.676], [2.192, 6.655, 23.491], [8.74, 1.408, 23.856], [11.224, 6.657, 22.097], [11.224, 3.157, 22.099], [5.375, 5.069, 18.043], [3.487, 4.906, 23.867], [2.193, 3.155, 23.491], [2.142, 8.5, 19.562], [10.62, 3.597, 12.84], [9.66, 4.422, 20.227], [8.74, 4.907, 23.854], [7.447, 3.154, 23.485], [4.6, 8.402, 20.3], [10.11, 4.906, 22.383], [10.744, 5.294, 18.779], [10.948, 1.183, 18.82], [6.261, 2.118, 18.877], [1.046, 1.405, 23.911], [9.568, 4.283, 17.265], [5.248, 8.243, 15.723], [6.3, 1.404, 23.917], [6.58, 3.354, 17.256], [4.847, 4.923, 16.07], [2.193, 10.154, 23.491], [1.046, 4.907, 23.913], [3.446, 6.659, 21.91], [6.692, 3.134, 14.719], [1.018, 7.238, 15.788], [10.85, 1.228, 16.816], [6.43, 9.695, 16.753], [11.222, 10.155, 22.1], [9.752, 1.94, 20.201], [2.273, 1.22, 19.653], [5.971, 10.155, 22.104], [7.447, 6.654, 23.484], [3.487, 1.409, 23.868], [6.3, 8.404, 23.916], [3.504, 9.346, 15.952], [10.11, 1.406, 22.384], [10.689, 9.731, 19.083], [3.445, 3.16, 21.908], [8.697, 6.659, 21.898], [7.857, 4.318, 15.952], [2.025, 5.184, 19.846], [3.488, 8.408, 23.865], [4.859, 8.405, 22.394], [2.859, 7.458, 15.026], [0.615, 10.478, 15.231], [6.3, 4.905, 23.916], [8.739, 8.407, 23.853], [1.316, 5.702, 17.044], [3.671, 10.113, 19.725], [2.961, 3.299, 19.75], [1.046, 8.404, 23.913], [5.971, 3.155, 22.104], [2.704, 3.019, 15.535], [7.447, 10.154, 23.486], [10.11, 8.405, 22.383], [10.412, 8.619, 14.578], [7.667, 3.07, 19.752], [4.858, 1.289, 20.189], [5.971, 6.654, 22.102], [4.858, 4.905, 22.395], [3.445, 10.161, 21.909], [4.633, 4.985, 20.116], [4.528, 4.426, 13.202], [8.898, 3.167, 20.414], [10.662, 7.301, 19.048], [7.231, 5.958, 14.777], [7.791, 9.566, 15.285], [4.841, 2.62, 15.295], [7.272, 5.814, 17.512], [5.941, 7.758, 13.095], [8.298, 7.842, 14.357], [0.79, 8.516, 19.172], [2.464, 0.062, 14.751], [1.529, 9.033, 16.635], [10.055, 2.771, 13.83], [6.987, 0.574, 18.046], [4.198, 6.614, 18.05], [10.475, 1.506, 14.042], [7.911, 7.04, 17.252], [0.537, 5.684, 14.465], [4.861, 6.38, 14.552], [0.876, 3.565, 16.182], [4.192, 9.809, 17.837], [9.342, 3.429, 14.805]]}, "run_times": ["melt and quench of 2 cells with the learned potential PET-MAD, 64 runs (166 atoms): 3,548 to 6,232 s each on 4 vCPUs (AMD EPYC, Intel Xeon).", "r²SCAN relaxation, 127 runs (166 atoms): 503 to 9,206 s each on 16 vCPUs (AMD EPYC, Intel Xeon).", "HSE06 single point, 4 runs (166 atoms): 653 to 1,732 s each on 16 vCPUs (AMD EPYC, Intel Xeon)."]}